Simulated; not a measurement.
{"formula": "CaScS2F", "space_group": "P4/nmm", "property": "refractive index and optical absorption", "method": {"name": "r²SCAN by independent particles, moved to HSE06's gap, without excitons, local fields, phonons or spin–orbit coupling", "program": "dft", "known_error": "In our tests on 54 crystals with direct gaps over 1.2 eV, it missed the refractive index measured below the gap by 3% on average, while Abbe numbers were about a quarter too high, and absorption near the edge was often only half the measured."}, "notes": ["The onsets share the error of HSE06's gap. In our tests on 150 semiconductors to which it gave 1 to 4 eV, HSE06 missed the measured gap by 0.3 eV on average, and was up to about 1 eV too narrow in ionic ones."], "caution": "Some of these results are doubtful; see the notes after them.", "structure": {"origin_choice": 2, "cell": {"a": 3.747, "c": 13.193}, "sites": [["Ca", "2c", 0.25, 0.25, 0.1031], ["Sc", "2c", 0.25, 0.25, 0.6191], ["S", "2c", 0.25, 0.25, 0.4098], ["S", "2c", 0.25, 0.25, 0.7957], ["F", "2a", 0.75, 0.25, 0]], "relaxed_in": "r²SCAN", "starting_structure": "a calculated one from the Alexandria database"}, "values": {"refractive_index_at_long_wavelengths": 2.35, "electronic_permittivity": 5.51, "refractive_index_at_589_nm": 2.5, "refractive_index_at_589_nm_by_polarisation": {"across c": 2.42, "along c": 2.64}, "birefringence_at_long_wavelengths": 0.155, "birefringence_at_589_nm": 0.216, "abbe_number": null, "onset_of_direct_absorption_at_1_per_μm_eV": 2.8, "onset_above_band_gap_eV": 1.77, "onset_of_direct_absorption_at_10_per_μm_eV": 3.31, "direct_absorption_at_589_nm_per_μm": 0.72, "efficiency_of_an_ideal_solar_cell_0.5_μm_thick_by_direct_absorption_percent": 13.4}, "ground_state": {"method": "r²SCAN", "program": "dft", "energy_above_hull_meV_per_atom": 70, "magnetic_order": "none"}, "notes_on_the_results": {"notes": ["Every transition is moved up by 0.55 eV, which makes the least direct gap 1.09 eV, as in HSE06. The band gap in HSE06 is 1.02 eV, and without phonons nothing is absorbed between the two.", "The transition across r²SCAN's least direct gap, at Γ, is forbidden or nearly so: its Kane energy 2|p|²/m is under 0.01 eV. The first transition at that point whose mean Kane energy is 1 eV or more lies 1.75 eV higher.", "Direct absorption that is under 1 per μm, but can still matter in a thick piece, begins at the least direct gap of 1.09 eV.", "Some polarisation reaches 1 per μm at 1.20 eV, but from 1.28 to 2.78 eV none does, and only at 3.01 eV do they all. By axis, it is first reached at 1.20 eV across c and 3.01 eV along c. In between, the strongest absorption falls back to 0.53 per μm, at 1.48 eV.", "Up to 8 eV, the mean ε₂, smoothed by 0.1 eV, has peaks of 7.4 at 4.1 eV, 4.6 at 5.3 eV and 8.5 at 6.1 eV.", "Light of 589 nm lies above the direct gap, so the index there is the real part of a complex one, which we haven't tested and which can change fast with the wavelength. The mean index rises by 0.1506 from 656 to 486 nm, for an Abbe number of 9.9, which doesn't count, since the crystal absorbs at or near those wavelengths.", "Sunlight (AM1.5G) offers 46.9 mA/cm² above the band gap of 1.02 eV, of which a film 500 nm thick on a mirror, with no reflection at its front, absorbs 20.4 by direct transitions. With only the radiative loss of a perfect absorber with that gap, a film's efficiency would be 13.4%. That is as uncertain as the absorption near the edge.", "The shift exceeds the gap that it corrects, so the strength of the absorption near the edge is uncertain.", "A weaker band lies below the main absorption, and the onset at 1 per μm may be either's.", "The remaining notes are on the crystal's structure and ground state.", "In r²SCAN, a gap as narrow as this crystal's is often half the real one, or less."]}, "run_times": {"this_property": ["HSE06 single point with band energies (10 atoms, 98 k-points, bands at 2 k-points): 15 s on 16 vCPUs (AMD EPYC).", "r²SCAN single point with independent-particle optics (10 atoms, 196 k-points, 98-point k-mesh for the optics, 97 bands, k·p interpolation between the k-points): 50 s on 4 vCPUs (AMD EPYC).", "r²SCAN single point with independent-particle optics (10 atoms, 196 k-points, 1 k-point for the optics, 35 empty bands): 13 s on 4 vCPUs (AMD EPYC).", "Together these used 8.2 vCPU-minutes."]}}